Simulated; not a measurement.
{"formula": "Pt6B", "space_group": "C2/c", "property": "orbital make-up of the electronic states", "method": {"name": "r²SCAN, with Löwdin's projections of the states", "program": "our DFT code", "known_error": "In our tests on 61 crystals, our DFT code and VASP agreed within 0.05 eV on a centre and 1 point on a share nine times in ten, but another choice of orbitals often changes a share by 10 to 60% of itself, and typically moves a centre by 0.1 eV, or by 0.3 for an early metal's d and 0.7 for a metal's p."}, "notes": ["Our DFT code projects the states on free atoms' orbitals, made orthogonal by Löwdin's method, and our own script averages over energy, so counts and shares are approximate.", "A shell's centre is the mean energy of the middle 80% of its filled states, over all its element's atoms, and its marks are the means around their 10% and 90% points. Its count includes its share of the bonds, so a formally empty shell has one too.", "Energies are from the Fermi level, and states are counted down to −12 eV, or −17 for B 2p. A shell may have gaps between its marks, so its centre is a mean and needn't be a level. Weight in a distant band can pull a mark far out, and the centre too.", "Densities of states are of both spins, and are converged to about 5%, except beside narrow peaks and in dips. Those at the Fermi level are averaged over about 0.1 eV, so beside a steep edge they take in its tail.", "The rest of the states lies in shells that aren't named, such as most elements' outer s, or in no orbital, as between the atoms. Most metals' empty p shells aren't projected on, so their neighbours' counts and shares take in part of that weight.", "These states are calculated without spin–orbit coupling, which would split Pt 5d."], "caution": "The crystal's structure or ground state is in some doubt; see the notes after the results.", "structure": {"cell": {"a": 5.006, "b": 8.58, "c": 9.505, "beta": 99.73}, "sites": [["Pt", "8f", 0.1144, 0.0809, 0.1223], ["Pt", "8f", 0.1307, 0.4086, 0.1206], ["Pt", "8f", 0.1304, 0.2468, 0.6217], ["B", "4e", 0, 0.5795, 0.25]], "relaxed_in": "r²SCAN", "starting_structure": "a calculated one, made by putting other elements into a structure from the Materials Project or the Crystallography Open Database and relaxing it with the learned potential PET-OMat"}, "values": {"filled_shells": {"Pt 5d": {"electrons_per_atom": 9.0, "centre_eV": -3.25, "lower_mark_eV": -6.1, "upper_mark_eV": -0.6}, "B 2p": {"electrons_per_atom": 2.4, "centre_eV": -6.06, "lower_mark_eV": -7.7, "upper_mark_eV": -2.6}}, "states_at_the_fermi_level_per_eV_per_atom": 0.96, "mean_states_per_eV_per_atom_in_ranges_from_the_fermi_level": {"−1.5 to 0 eV": 1.21, "−0.3 to 0 eV": 1.31, "0 to 0.3 eV": 0.63, "0 to 1.5 eV": 0.39}, "shares_at_the_fermi_level_percent": {"Pt 5d": 93, "B 2p": 1, "the rest": 6}, "states_at_the_fermi_level_per_eV_per_atom_of_its_element": {"Pt 5d": 1.04, "B 2p": 0.08}}, "ground_state": {"method": "r²SCAN", "program": "our DFT code", "energy_above_hull_meV_per_atom": 40, "magnetic_order": "none"}, "notes_on_the_results": {"notes": ["Within 1.5 eV of the Fermi level the density of states, per eV and atom and averaged over about 0.1 eV, is highest (1.64) at −0.35 eV. Within 1.5 eV of the Fermi level it is lowest (0.32) at +0.70 eV.", "The remaining notes are on the crystal's structure and ground state.", "Another structure of this formula, one from our own calculations in space group Cc, lies 31 meV per atom below the crystal."]}, "run_times": {"this_property": ["Our DFT code, r²SCAN single point with density of states (14 atoms, 256 k-points, 1,575-point k-mesh for the density of states): 55 s on 16 vCPUs (AMD EPYC)."]}}